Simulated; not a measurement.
{"formula": "Pd3Ag8", "space_group": "C2/m", "property": "relaxed structure and formation energy", "method": {"name": "r²SCAN", "program": "dft", "known_error": "On alloys and other crystals with few anions or none in our tests, it missed measured formation enthalpies by 0.05 eV per atom and volumes by 1.5% on average. Its competing phases and elements may have used any of our builds. Put on one zero, their energies agreed within 0.13 meV per atom in nine of ten, but about one magnetic run in fifty ended in another state."}, "notes": ["A learned potential took the relaxation's first steps, and DFT finished it. No distortion of lower symmetry was looked for, except any that an order of spins or orbitals brings, so the crystal may be unstable against one.", "The hull is built from a list of measured and predicted phases of these elements, in the same method. Most of those were relaxed by a learned potential and then loosely by DFT, which in a few left the potential's cell as it was.", "In our tests the cohesive energies of 22 transition metals missed by 0.4 eV per atom on average, and a compound carries its elements' errors in proportion.", "The states at the Fermi level are averaged over about 0.1 eV.", "A label such as Pd1 counts that element's sites, in the structure's order.", "The formation energy is relative to fcc Pd (ferromagnetic in r²SCAN, unlike the real metal; the moments lower that metal by about 10 meV per Pd atom) and fcc Ag.", "Our list of phases has no other structure of this formula, so none was compared."], "structure": {"cell": {"a": 9.022, "b": 4.05, "c": 10.316, "beta": 105.3}, "sites": [["Pd", "2a", 0, 0, 0], ["Pd", "4i", 0.0911, 0, 0.6352], ["Ag", "4i", 0.1808, 0, 0.2732], ["Ag", "4i", 0.273, 0, 0.9087], ["Ag", "4i", 0.3649, 0, 0.5446], ["Ag", "4i", 0.4537, 0, 0.1823]], "relaxed_in": "r²SCAN", "before_relaxation": {"source": "a calculated one from the Alexandria database", "space_group": "C2/m", "cell": {"a": 9.169, "b": 4.095, "c": 10.405, "beta": 105.36}, "sites": [["Pd", "2a", 0, 0, 0], ["Pd", "4i", 0.0907, 0, 0.6349], ["Ag", "4i", 0.181, 0, 0.2732], ["Ag", "4i", 0.2727, 0, 0.9086], ["Ag", "4i", 0.3648, 0, 0.5446], ["Ag", "4i", 0.4539, 0, 0.1823]]}}, "values": {"formation_energy_eV_per_atom": -0.075, "energy_above_hull_meV_per_atom": 0, "cohesive_energy_eV_per_atom": 3.28, "band_gap_eV": 0.0, "states_at_fermi_level_per_eV_per_atom": 0.24, "unenhanced_sommerfeld_coefficient_mJ_per_K2_per_mol_of_atoms": 0.57, "density_g_per_cm3": 10.8, "volume_Å3_per_atom": 16.52, "magnetic_order": "none", "dimensions_of_bonding": 3, "is_polar": false, "nearest_neighbours_Å": {"Ag–Ag": 2.82, "Pd–Ag": 2.84, "Pd–Pd": 2.84}, "neighbours": {"Pd1": "12 Ag (8 at 2.86 and 4 at 2.87 Å) [cuboctahedron]", "Pd2": "1 Pd at 2.84 Å and 11 Ag at 2.84 to 2.87 Å [cuboctahedron]", "Ag1": "4 Pd (1 at 2.85 and 3 at 2.86 Å) and 8 Ag (1 at 2.85, 5 at 2.86 and 2 at 2.87 Å) [cuboctahedron]", "Ag2": "8 Ag (2 at 2.85, 4 at 2.86 and 2 at 2.87 Å) and 4 Pd (3 at 2.86 and 1 at 2.87 Å) [cuboctahedron]", "Ag3": "7 Ag at 2.82 to 2.87 Å and 5 Pd (2 at 2.84, 2 at 2.85 and 1 at 2.86 Å) [cuboctahedron]", "Ag4": "8 Ag (2 at 2.85 and 6 at 2.86 Å) and 4 Pd at 2.87 Å [cuboctahedron]"}, "lowest_mixture_of_other_formulas": [{"formula": "PdAg3", "space_group": "P4/mmm", "share_of_atoms": 0.883, "formation_energy_eV_per_atom": -0.075, "structure_is_by_analogy": true}, {"formula": "Pd4Ag5", "space_group": "C2/m", "share_of_atoms": 0.117, "formation_energy_eV_per_atom": -0.076, "structure_is_from": "Alexandria"}], "energy_above_that_mixture_meV_per_atom": 0}, "notes_on_the_results": {"notes": ["The relaxed crystal is itself among the listed phases, one from Alexandria.", "No lower state came from starting with parallel spins."]}, "run_times": {"relaxation_and_ground_state": ["The learned potential PET-MAD, first guess at the structure, which DFT may not use (11 atoms): 12 s on 4 vCPUs (Intel Xeon).", "r²SCAN single point, 2 runs (11 atoms): 18 s (200 k-points, light settings) and 20 s (54 k-points, spin-polarised) on 4 vCPUs (AMD EPYC).", "r²SCAN single point, 3 runs (11 atoms): from 11 s (200 k-points, spin-polarised, light settings) to 15 s (540 k-points) on 16 vCPUs (AMD EPYC), summing to 39 s.", "r²SCAN relaxation, 2 runs (11 atoms): 15 s (240 k-points, 5 steps) and 25 s (540 k-points, 4 steps) on 16 vCPUs (AMD EPYC).", "r²SCAN single point with band energies (11 atoms, 288 k-points, bands at 341 k-points): 25 s on 16 vCPUs (AMD EPYC).", "Together these used 31 vCPU-minutes."]}}